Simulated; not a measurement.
{"material": "amorphous Ta₅₀N₃₀Si₂₀", "nominal_atomic_percent": {"N": 30, "Si": 20, "Ta": 50}, "how_its_cells_were_made": "The learned potential PET-MAD-S 1.6 cooled 6 melts of about 100 atoms (starting temperature 3900 to 4300 K) at 86 to 94 K/ps, with its pressure corrected to DFT's, to 45% of their starting temperature, and then to 300 K in a few ps. VASP, in r²SCAN at one k-point, without spin, then relaxed each glass's atoms and volume at 0 K. Springs keep nitrogen atoms from pairing while a cell is hot, so a real melt might lose that nitrogen as gas. So fast a quench leaves more disorder than a real glass has, and the composition may really crystallise or unmix. A quench can leave far fewer Si–N bonds than a sputtered film has.", "cells": 4, "density": {"method": "The volume that VASP's r²SCAN gave after the learned potential's quench.", "known_error": "Against 31 measured amorphous metals it was 3% high on average, and its root-mean-square error in a change was 9%.", "g_per_cm3": 12.0}, "resistivity": {"method": "Calculated by the Kubo–Greenwood formula, in r²SCAN without spin, by our plane-wave PAW DFT code, at 500 eV on a shifted 3×3×3 mesh. The formula's delta function is broadened to a half-width of 0.1 eV at 1/e of its height. The cells' conductivities are averaged over the axes and then over the cells. The structure is VASP's relaxed one, with no thermal motion, so the temperature enters only by the Fermi function. Spin–orbit coupling, localisation beyond the cell, and a real sample's impurities, voids and surfaces are left out.", "known_error": "It narrowly missed our bar on 93 measured amorphous metals with under 40% of Mn, Fe and Co. It was about 10% low on average, and the root-mean-square error of the logarithm was 26% (32% among films), against 53% for one constant. By a split made afterwards, the 71 that are based on transition metals give 21% against 28%, with 83% of clearly different pairs in the right order, where our bar is 85%. All ten that measure over 300 µΩ cm came out at 0.4 to 0.7 of that. Only one of the 93 held nitrogen, and none was a boride or phosphide of an early transition metal.", "numerical_tests": "In tests on other cells, a 4×4×4 mesh moved seven resistivities by −2 to +7%. In PBEsol, 200 atoms moved three glasses' by about 1%, and raised a better conductor's by 19%. Our own sum on VASP's matrix elements agreed within 3% in three cells, in r²SCAN and PBEsol.", "cautions": ["Some of these results are doubtful; see the notes after them."], "at_300_k_microohm_cm": 272.0, "its_standard_error_over_the_cells": 10.0, "by_cell_microohm_cm": {"1": 300.0, "2": 290.0, "3": 271.0, "4": 235.0}, "at_other_broadenings_microohm_cm": {"0.05 eV": 312.0, "0.2 eV": 250.0, "0.4 eV": 232.0}, "notes_on_the_results": {"cautions": ["In cells 1, 2 and 3, the program found no broadening at which the conductivity is level at 300 K.", "The ten checked alloys that were calculated at over 200 µΩ cm came out at 0.5 to 1.4 of their measured values, and mostly too low."]}}, "thermal_conductivity": {"method": "The electrons' part is from the same Kubo–Greenwood sums, in r²SCAN without spin, by our plane-wave PAW DFT code. The vibrations' part is by the harmonic theory of Allen and Feldman, in r²SCAN without spin, by our plane-wave PAW DFT code. That relaxed the atoms of cells 1 and 2 again, and found the force constants by perturbation theory, at 500 eV and Γ with the levels smeared by 0.2 eV. They were interpolated to 4×4×4 wavevectors, and the theory's delta function was given a standard deviation of 0.68 to 0.69 meV. The structure is frozen at every temperature. Anharmonicity and the long free paths of sound waves are left out.", "known_error": "It failed our check on 17 totals from laboratories, with a root-mean-square error of the logarithm of 44%, against 42% for a guess from one resistivity for all. Without one paper's three Fe–Sn films, whose values are indirect, those are 27 and 39%. By a split made afterwards, the seven non-magnetic ones, all bulk glasses of Zr or Pd, give 9 and 15%, but are too few to judge by. The electrons' part has the resistivity's error. In five non-magnetic glasses the vibrations' part was 0.4 to 0.8 of what the measured total leaves after the Wiedemann–Franz law. Only room temperature was compared.", "total_at_300_k_w_per_m_k": 3.24, "electrons_part_at_300_k_w_per_m_k": 2.81, "their_lorenz_number_v2_per_k2": 2.54e-08, "vibrations_part_at_300_k_w_per_m_k": 0.43, "total_by_temperature_w_per_m_k": {"100 K": 1.23, "150 K": 1.75, "200 K": 2.26, "250 K": 2.75, "300 K": 3.24, "400 K": 4.2, "500 K": 5.17, "600 K": 6.15}}, "thermopower": {"method": "The same Kubo–Greenwood sums, in r²SCAN without spin, by our plane-wave PAW DFT code.", "known_error": "It isn't converged in the mesh or the broadening, and halving or doubling that flipped its sign in about a third of 270 alloys. In three papers' nine glasses, eight of them based on Ca or Ga, its sign was right, and its root-mean-square error was 4 µV/K, against 6 for guessing zero. It didn't follow their changes with composition.", "at_300_k_microvolt_per_k": -3.3, "its_standard_error_over_the_cells": 3.0, "at_other_broadenings_microvolt_per_k": {"0.05 eV": -12.3, "0.2 eV": 0.1}}, "density_of_states": {"method": "Our sums over the same levels, in r²SCAN without spin, by our plane-wave PAW DFT code, each broadened by exp(−x²/s²) with s = 0.15 eV, and counting both spins.", "known_error": "It wasn't checked against measurements. A measured Sommerfeld coefficient is larger than the bare one, by the electrons' coupling to vibrations and spins.", "at_the_fermi_level_per_ev_and_atom": 0.36, "bare_sommerfeld_coefficient_mj_per_k2_and_mole_of_atoms": 0.86, "by_depth_below_the_fermi_level_per_ev_and_atom": {"0.5 eV": 0.41, "1 eV": 0.46, "1.5 eV": 0.52, "2 eV": 0.53, "2.5 eV": 0.48, "3 eV": 0.44, "3.5 eV": 0.42, "4 eV": 0.44, "4.5 eV": 0.5, "5 eV": 0.53, "5.5 eV": 0.56, "6 eV": 0.6, "6.5 eV": 0.54, "7 eV": 0.48, "7.5 eV": 0.37, "8 eV": 0.24}}, "thermodynamics": {"method": "Our harmonic sums over the modes of cells 1 and 2, in r²SCAN without spin, by our plane-wave PAW DFT code, at constant volume and with no part for electrons or spins.", "known_error": "They weren't checked against measurements. They leave out anharmonicity, expansion, the glass transition and the configurational entropy.", "heat_capacity_j_per_g_k": {"100 K": 0.109, "150 K": 0.147, "200 K": 0.173, "250 K": 0.192, "300 K": 0.205, "400 K": 0.221, "500 K": 0.23, "600 K": 0.235}, "vibrational_entropy_at_300_k_j_per_k_and_mole_of_atoms": 25.6, "zero_point_energy_mev_per_atom": 53.9}, "notes_on_the_results": {"remarks": ["2 melts gave no relaxation. The relaxation stalled."]}, "run_times": ["r²SCAN ground state and Kubo–Greenwood sums in our DFT code, 4 runs (100 atoms): 172 to 182 s each on 16 vCPUs (AMD EPYC).", "r²SCAN relaxation, perturbation theory and Allen–Feldman sums in our DFT code, 2 runs (100 atoms): 453 to 492 s each on 16 vCPUs (AMD EPYC)."]}